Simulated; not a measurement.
{"material": "amorphous SiO₂/largely crystalline HfO₂ with an oxide layer of 75% Y and 25% Tl", "family": "dipole layers between amorphous silica and largely crystalline hafnia", "design": {"dopant": "Tl", "codopant": "Y", "share": 75}, "added_cations_1e14_per_cm2": {"Tl": 1.81, "Y": 5.44}, "method": "Learned potentials made this structure. NEP89 quenched the two films, and PET-MAD relaxed them, and then, with every mass set to 25 u, melted the middle of the stack at 5000 K, held it at 3200 K for 4.5 ps, cooled it to 1400 K in 9 ps and then to 100 K, and relaxed it. r²SCAN at 500 eV (PAW, Γ point, dipole correction) then relaxed it for up to 12 steps, towards 0.12 eV/Å. Atoms tagged 0 stayed where the potentials put them, and those tagged 2 moved as one body. The undoped stacks' and crystalline oxides' values were calculated beforehand in the DFT code, with the same PAW files. A threshold shift is the vacuum step of a blank, which is the same stack with a layer of HfO₂, less this stack's.", "check_against_measurements": "This method missed its check: for six elements, differences between mean shifts were 0.32 V off, where 0.25 was allowed and predicting no change gives 0.44. That supports a large change's direction, and not its size. The other quantities are unchecked. No measured shift was compared for Tl. Measured with Y alone, in other stacks: −0.14 V for 0.1 nm of its oxide, and −0.22 V for 0.7 nm (Zheng et al., IEEE Transactions on Electron Devices, 2022).", "limits": "There is no silicon channel, gate metal or fixed charge, and the layer was put at the interface by hand. The potentials have no explicit long-range electrostatics. PET-MAD's energies favour large dipoles more than r²SCAN's do, so it probably exaggerates differences between layers. The slab's free faces can set its gap. The melt's height is fixed by an assumed volume for each oxide, which the added thickness mostly repeats.", "note": "This is one small glass. Its step scatters from glass to glass by 0.6 to 1.2 V, depending on the layer, so only the mean of many is a prediction. A state's shares are as the DFT code divides it among the atoms, and another division would give other shares.", "zero_of_the_shifts": "The blank only adds HfO₂ to HfO₂, which should shift nothing, yet its vacuum step lies 0.26 ± 0.05 V from that of the stack with no layer, for an unknown cause. So the zero of these shifts is unsure by about that much, and those from the blank were mostly more negative than the measured ones.", "threshold_shift_of_all_cells_V": {"mean": -0.614, "standard_error": 0.071, "cells": 126, "mean_from_the_stack_with_no_layer": -0.345}, "r2SCAN": {"vacuum_step_hafnia_less_silica_eV": -1.6, "slab_gap_eV": 3.732, "highest_filled_state_shares": {"Si": 0.0, "O": 0.73, "Hf": 0.02, "Y": 0.03, "Tl": 0.22}, "lowest_empty_state_shares": {"Si": 0.0, "O": 0.4, "Hf": 0.6, "Y": 0.0, "Tl": 0.0}, "threshold_shift_V": 0.127, "largest_force_left_eV_per_angstrom": 0.103, "dopants": {"Tl": {"effective_coordination_number": 3.79, "oxygen_bond_angstrom": 2.675, "share_of_its_oxygens_on_Si": 0.3, "share_of_its_oxygens_on_Hf": 0.7}, "Y": {"effective_coordination_number": 5.01, "oxygen_bond_angstrom": 2.224, "share_of_its_oxygens_on_Si": 0.43, "share_of_its_oxygens_on_Hf": 0.57}}, "Si_O_Si_bridges": 43, "oxygens_on_one_Si": 10, "O_O_bonds": 0}, "structure_from_the_learned_potentials": {"cell_angstrom": [10.5, 10.5, 29.0], "elements": "Si Si O O O O O Si O O Si O O O Si O O O Si O O Si Si O O O O Si O O O O Si O Si O Si O Si O O O O O Si O Si Si Si O O Si Si O O O O O O Si O O O O O Si O Si Si O Si O O O O Hf O Hf Hf Hf O O O O O O Hf Hf Hf O O O Hf Hf Hf O O O O O Hf O O O O Hf Hf O O Hf O Hf O O O Hf Hf O O O Hf Hf O O Hf O Hf Hf O Hf O Hf O O O O O O O O O O O O Y O Tl O O O O Y O Y O Y Y O Tl O Y O", "tags": "000111010100000011001001000110110001111011011111100000000101101100010110222122122112112112122112112122221111222212121212121111222122111111112222111111111111111111", "positions_angstrom": [[7.484, 8.54, 6.182], [7.099, 0.85, 6.17], [1.597, 6.34, 5.84], [5.895, 0.005, 11.934], [5.494, 4.299, 12.145], [8.454, 0.094, 11.436], [4.735, 9.194, 8.848], [2.27, 0.08, 11.01], [6.748, 2.186, 5.304], [0.662, 0.327, 10.956], [2.865, 2.581, 6.307], [6.34, 3.605, 7.415], [8.898, 7.745, 6.229], [1.711, 3.65, 5.87], [1.023, 4.974, 6.481], [5.766, 0.5, 7.07], [3.895, 3.799, 10.211], [8.027, 4.335, 12.282], [5.43, 6.338, 5.945], [4.28, 2.982, 5.667], [8.482, 1.999, 13.634], [6.027, 9.98, 8.321], [9.657, 0.68, 8.001], [9.772, 2.622, 11.381], [5.428, 6.012, 7.56], [2.886, 7.628, 7.796], [1.308, 4.886, 8.083], [4.018, 4.803, 11.553], [0.998, 6.429, 10.509], [9.919, 5.189, 6.289], [6.732, 0.319, 9.461], [10.237, 3.891, 13.749], [6.574, 5.019, 8.197], [10.076, 2.051, 8.795], [5.82, 3.424, 5.874], [1.477, 3.18, 10.097], [6.959, 0.716, 10.998], [4.293, 8.193, 18.302], [0.403, 7.232, 11.834], [6.456, 7.503, 5.516], [6.964, 2.339, 11.013], [9.845, 4.597, 9.653], [7.07, 8.876, 7.73], [1.712, 7.51, 12.784], [6.77, 3.926, 11.239], [6.692, 4.705, 9.798], [9.206, 3.208, 12.767], [7.865, 2.481, 15.077], [9.784, 9.983, 10.709], [3.097, 2.569, 7.906], [2.08, 8.963, 5.71], [1.762, 10.338, 6.541], [2.645, 7.499, 6.192], [8.332, 1.097, 7.19], [2.472, 10.2, 7.984], [7.482, 9.965, 5.37], [10.321, 6.966, 8.24], [2.587, 9.074, 10.241], [4.007, 6.961, 5.502], [0.417, 5.744, 9.177], [2.792, 10.253, 12.472], [2.395, 1.121, 5.786], [9.513, 10.007, 9.107], [3.099, 1.217, 10.205], [0.201, 0.15, 6.87], [9.241, 6.435, 7.119], [7.943, 5.784, 7.81], [10.39, 3.089, 9.973], [3.154, 8.936, 8.718], [10.076, 8.511, 11.286], [2.916, 2.707, 9.543], [5.884, 4.93, 5.218], [5.703, 4.183, 21.766], [5.705, 7.684, 21.759], [8.23, 0.69, 21.96], [0.317, 7.806, 19.621], [8.227, 7.688, 21.957], [4.446, 0.683, 23.343], [5.736, 0.827, 19.674], [9.696, 4.186, 23.355], [2.976, 7.68, 21.95], [4.024, 2.635, 16.712], [1.866, 4.036, 18.162], [0.456, 0.696, 21.762], [4.206, 5.778, 16.595], [4.369, 5.806, 19.4], [4.448, 4.181, 23.349], [8.123, 2.598, 18.225], [2.784, 9.428, 18.005], [5.736, 2.435, 23.723], [9.677, 2.141, 19.417], [0.452, 4.183, 21.772], [9.696, 7.686, 23.344], [2.535, 5.921, 17.602], [0.414, 4.044, 19.598], [3.297, 2.429, 23.778], [9.744, 9.55, 19.433], [1.589, 0.728, 18.018], [0.488, 9.438, 23.706], [6.741, 1.064, 17.986], [1.864, 9.434, 22.239], [0.454, 7.682, 21.761], [2.98, 0.686, 21.953], [3.297, 9.431, 23.764], [1.646, 2.418, 20.138], [0.406, 0.58, 19.682], [5.626, 4.342, 19.655], [6.715, 4.181, 17.836], [8.546, 5.941, 23.777], [9.7, 0.687, 23.346], [5.707, 0.693, 21.764], [1.86, 2.433, 22.252], [9.015, 6.472, 15.823], [5.736, 9.434, 23.711], [7.741, 4.09, 15.161], [7.112, 5.936, 22.248], [2.967, 2.29, 18.332], [8.228, 4.187, 21.969], [4.441, 2.668, 19.642], [3.298, 5.936, 23.774], [8.238, 5.918, 17.518], [7.115, 9.438, 22.247], [6.924, 5.888, 20.148], [1.592, 5.813, 15.968], [8.192, 6.032, 14.069], [6.99, 2.502, 20.108], [4.445, 7.681, 23.338], [1.86, 5.931, 22.251], [8.549, 9.437, 23.775], [5.736, 7.52, 19.503], [0.487, 5.938, 23.723], [7.112, 2.437, 22.254], [4.136, 0.431, 18.518], [1.578, 7.769, 18.002], [6.447, 9.433, 20.05], [1.793, 9.452, 20.092], [6.717, 7.234, 17.768], [10.036, 6.287, 12.802], [1.243, 5.887, 20.005], [3.447, 9.634, 16.163], [8.548, 2.436, 23.782], [5.736, 5.935, 23.715], [0.488, 2.433, 23.726], [2.977, 4.182, 21.966], [6.784, 9.491, 13.615], [6.498, 9.552, 15.799], [1.44, 9.83, 14.447], [4.935, 8.381, 13.854], [7.906, 7.788, 13.371], [6.29, 2.031, 15.094], [9.34, 6.963, 18.728], [3.756, 8.155, 12.14], [2.972, 4.586, 12.762], [5.185, 0.663, 16.379], [9.34, 4.342, 18.34], [1.315, 5.349, 13.912], [5.194, 7.72, 15.955], [6.328, 6.116, 14.947], [8.781, 9.354, 16.82], [4.144, 6.335, 11.109], [5.495, 4.229, 15.681], [8.673, 1.968, 16.388]]}, "structure_after_r2SCAN": {"cell_angstrom": [10.5, 10.5, 29.0], "elements": "Si Si O O O O O Si O O Si O O O Si O O O Si O O Si Si O O O O Si O O O O Si O Si O Si O Si O O O O O Si O Si Si Si O O Si Si O O O O O O Si O O O O O Si O Si Si O Si O O O O Hf O Hf Hf Hf O O O O O O Hf Hf Hf O O O Hf Hf Hf O O O O O Hf O O O O Hf Hf O O Hf O Hf O O O Hf Hf O O O Hf Hf O O Hf O Hf Hf O Hf O Hf O O O O O O O O O O O O Y O Tl O O O O Y O Y O Y Y O Tl O Y O", "tags": "000111010100000011001001000110110001111011011111100000000101101100010110222122122112112112122112112122221111222212121212121111222122111111112222111111111111111111", "positions_angstrom": [[7.484, 8.54, 6.182], [7.099, 0.85, 6.17], [1.597, 6.34, 5.84], [5.921, 0.117, 11.978], [5.588, 4.228, 12.162], [8.464, 0.032, 11.428], [4.735, 9.194, 8.848], [2.28, 0.043, 11.011], [6.748, 2.186, 5.304], [0.675, 0.284, 10.969], [2.865, 2.581, 6.307], [6.34, 3.605, 7.415], [8.898, 7.745, 6.229], [1.711, 3.65, 5.87], [1.023, 4.974, 6.481], [5.766, 0.5, 7.07], [3.966, 3.676, 10.261], [8.11, 4.287, 12.222], [5.43, 6.338, 5.945], [4.28, 2.982, 5.667], [8.507, 1.949, 13.513], [6.027, 9.98, 8.321], [9.657, 0.68, 8.001], [9.828, 2.561, 11.327], [5.428, 6.012, 7.56], [2.886, 7.628, 7.796], [1.308, 4.886, 8.083], [4.088, 4.692, 11.583], [1.054, 6.42, 10.478], [9.919, 5.189, 6.289], [6.738, 0.281, 9.477], [10.338, 3.776, 13.684], [6.574, 5.019, 8.197], [10.076, 2.051, 8.795], [5.82, 3.424, 5.874], [1.518, 3.184, 10.079], [6.996, 0.724, 10.994], [4.156, 7.959, 18.023], [0.418, 7.182, 11.8], [6.456, 7.503, 5.516], [7.066, 2.34, 10.908], [9.867, 4.598, 9.662], [7.07, 8.876, 7.73], [1.705, 7.451, 12.776], [6.835, 3.9, 11.196], [6.693, 4.727, 9.797], [9.282, 3.142, 12.708], [7.879, 2.4, 14.953], [9.801, 9.945, 10.697], [3.097, 2.569, 7.906], [2.08, 8.963, 5.71], [1.762, 10.338, 6.541], [2.645, 7.499, 6.192], [8.332, 1.097, 7.19], [2.472, 10.2, 7.984], [7.482, 9.965, 5.37], [10.321, 6.966, 8.24], [2.566, 9.041, 10.226], [4.007, 6.961, 5.502], [0.427, 5.747, 9.164], [2.822, 10.201, 12.458], [2.395, 1.121, 5.786], [9.525, 9.999, 9.1], [3.094, 1.166, 10.185], [0.201, 0.15, 6.87], [9.241, 6.435, 7.119], [7.943, 5.784, 7.81], [10.432, 3.092, 9.945], [3.154, 8.936, 8.718], [10.096, 8.469, 11.266], [2.945, 2.662, 9.541], [5.884, 4.93, 5.218], [5.607, 4.027, 21.471], [5.61, 7.528, 21.464], [8.135, 0.534, 21.665], [0.19, 7.649, 19.316], [8.132, 7.532, 21.662], [4.351, 0.527, 23.048], [5.655, 0.677, 19.369], [9.601, 4.03, 23.06], [2.881, 7.524, 21.655], [3.932, 2.475, 16.398], [1.858, 3.907, 17.925], [0.36, 0.54, 21.466], [4.138, 5.618, 16.319], [4.273, 5.617, 19.104], [4.352, 4.026, 23.053], [8.054, 2.476, 17.997], [2.694, 9.287, 17.718], [5.641, 2.28, 23.428], [9.606, 2.015, 19.177], [0.356, 4.028, 21.477], [9.601, 7.531, 23.049], [2.551, 5.835, 17.484], [0.36, 3.898, 19.289], [3.201, 2.273, 23.482], [9.654, 9.41, 19.154], [1.508, 0.582, 17.708], [0.392, 9.282, 23.411], [6.648, 0.95, 17.698], [1.769, 9.278, 21.944], [0.359, 7.526, 21.466], [2.885, 0.531, 21.657], [3.202, 9.276, 23.469], [1.575, 2.253, 19.841], [0.331, 0.436, 19.387], [5.548, 4.174, 19.372], [6.634, 4.032, 17.588], [8.451, 5.786, 23.481], [9.604, 0.532, 23.051], [5.612, 0.538, 21.469], [1.765, 2.278, 21.956], [9.004, 6.494, 15.552], [5.64, 9.279, 23.415], [7.82, 4.016, 15.11], [7.017, 5.78, 21.953], [2.893, 2.137, 18.019], [8.132, 4.031, 21.674], [4.37, 2.5, 19.327], [3.202, 5.78, 23.479], [8.162, 5.739, 17.142], [7.02, 9.282, 21.952], [6.814, 5.736, 19.872], [1.52, 5.708, 15.893], [8.176, 5.942, 13.835], [6.91, 2.353, 19.832], [4.35, 7.525, 23.043], [1.764, 5.775, 21.956], [8.454, 9.281, 23.48], [5.671, 7.365, 19.211], [0.391, 5.782, 23.427], [7.017, 2.282, 21.958], [4.067, 0.257, 18.219], [1.473, 7.661, 17.745], [6.348, 9.274, 19.746], [1.708, 9.328, 19.807], [6.665, 7.084, 17.509], [10.06, 6.192, 12.719], [1.196, 5.748, 19.713], [3.386, 9.481, 15.885], [8.453, 2.28, 23.487], [5.64, 5.779, 23.42], [0.393, 2.277, 23.43], [2.881, 4.027, 21.671], [6.812, 9.308, 13.423], [6.468, 9.423, 15.57], [1.332, 9.866, 14.324], [4.973, 8.228, 13.665], [7.764, 7.552, 12.92], [6.301, 1.987, 14.915], [9.248, 6.768, 18.421], [3.706, 8.042, 12.06], [3.113, 4.472, 12.85], [5.125, 0.546, 16.069], [9.282, 4.193, 18.029], [1.357, 5.276, 13.869], [5.15, 7.579, 15.761], [6.363, 5.998, 14.825], [8.749, 9.217, 16.577], [4.147, 6.208, 11.095], [5.404, 4.115, 15.36], [8.681, 1.788, 16.214]]}, "run_times": ["melt and quench of 2 cells with the learned potential PET-MAD, 64 runs (162 atoms): 1,993 to 5,493 s each on 4 vCPUs (AMD EPYC, Intel Xeon).", "r²SCAN relaxation, 126 runs (162 atoms): 98 to 1,571 s each on 16 vCPUs (AMD EPYC, Intel Xeon).", "HSE06 single point, 3 runs (162 atoms): 834 to 1,563 s each on 16 vCPUs (Intel Xeon)."]}